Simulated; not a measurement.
{"formula": "FeS2", "space_group": "Pa-3", "property": "Seebeck coefficient against doping and temperature", "of": {"carriers": "electrons"}, "method": {"name": "Boltzmann equation at a constant relaxation time, on r²SCAN's bands with spin–orbit coupling", "program": "The DFT code and BoltzTraP2 26.3.1", "known_error": "In our tests on 18 doped crystals with gaps under 1 eV in r²SCAN, it missed 76 measured coefficients by 24 μV/K in the median, and nine in ten by under 100."}, "notes": ["BoltzTraP2 interpolated the bands from 79 k-points that symmetry leaves distinct, and misses further points near the edges by about 3 meV.", "Each mass is that of one parabolic band with as many electrons and the same conductivity or Seebeck coefficient. Those are of the electrons alone, and count the undoped crystal's own among them.", "While one sign of carrier conducts, the coefficient depends on how the relaxation time changes with energy, and not on its length. The second set of values has scattering in proportion to the density of states, which in doped crystals missed measurements by more, nearly always falling short, and sometimes had the wrong sign.", "The highest power factor is sought among the dopings of 10¹⁷ to 10²¹ per cm³ that give the coefficient the carriers' own sign, and leave the Fermi level within 0.5 eV of the gap.", "Doping only moves the Fermi level in the static crystal's bands, which is crude at 10²¹ per cm³. Phonon drag and polarons are left out, and whether the crystal can be so doped or so heated isn't calculated.", "The remaining notes are on the crystal's structure and ground state.", "A real form can lie above another if it is made at high pressure or temperature. DFT can also misrank two forms, as r²SCAN puts rutile above anatase, and hcp Co above bcc."], "caution": "Some of these results are doubtful; see the notes after them.", "structure": {"cell": {"a": 5.403}, "sites": [["Fe", "4a", 0, 0, 0], ["S", "8c", 0.385, 0.385, 0.385]], "relaxed_in": "r²SCAN", "starting_structure": "a measured one from the Crystallography Open Database"}, "values": {"net_doping_per_cm3": [1e+18, 1e+19, 1e+20, 1e+21], "seebeck_coefficient_microvolt_per_K": {"300 K": [-387, -198, -63, null], "600 K": [-479, -285, -116, null], "900 K": [-416, -334, -159, null]}, "seebeck_coefficient_with_scattering_by_density_of_states_microvolt_per_K": {"300 K": [-335, -152, -33, null], "600 K": [-423, -230, -69, null], "900 K": [-391, -276, -101, null]}, "conductivity_over_relaxation_time_1e18_per_ohm_m_s": {"300 K": [0.061, 0.6, 5.3, null], "600 K": [0.057, 0.56, 5.1, null], "900 K": [0.14, 0.53, 4.7, null]}, "undoped_seebeck_coefficient_microvolt_per_K": {"600 K": -637, "900 K": -415}, "undoped_seebeck_coefficient_with_scattering_by_density_of_states_microvolt_per_K": {"600 K": -660, "900 K": -411}, "undoped_conductivity_over_relaxation_time_1e18_per_ohm_m_s": {"600 K": 0.0038, "900 K": 0.11}, "undoped_carriers_of_each_sign_per_cm3": {"600 K": 6.4e+16, "900 K": 2.1e+18}, "fermi_level_above_the_conduction_band_bottom_eV": {"300 K": [-0.05, 0.02, 0.16, null], "600 K": [-0.16, -0.03, 0.15, null], "900 K": [-0.22, -0.11, 0.12, null]}, "conductivity_mass_in_electron_masses": {"300 K": [0.46, 0.47, 0.53, null], "600 K": [0.5, 0.5, 0.56, null], "900 K": [0.55, 0.55, 0.6, null]}, "seebeck_mass_in_electron_masses": {"300 K": [0.44, 0.44, 0.46, null], "600 K": [0.45, 0.45, 0.47, null], "900 K": [0.46, 0.46, 0.48, null]}, "highest_power_factor_over_relaxation_time_1e10_W_per_m_K2_s": {"300 K": 2.6, "600 K": 7.0, "900 K": 12}, "doping_at_that_power_factor_per_cm3": {"300 K": 2e+19, "600 K": 7e+19, "900 K": 1e+20}, "seebeck_coefficient_at_that_power_factor_microvolt_per_K": {"300 K": -138, "600 K": -140, "900 K": -148}, "gap_of_these_bands_eV": 0.91}, "ground_state": {"method": "r²SCAN", "program": "dft", "energy_above_hull_meV_per_atom": 11, "magnetic_order": "none"}, "notes_on_the_results": {"notes": ["The undoped crystal's own electrons and holes change the coefficient by 10 μV/K or more up to 10¹⁸ per cm³ at 900 K, and the second set's often at heavier doping and lower temperature too. Those values hang on the gap, and on giving electrons and holes the same relaxation time. r²SCAN usually makes a gap too narrow.", "The bands have a gap of 0.91 eV, against a gap of 0.91 eV without spin–orbit coupling.", "Within 0.3 eV of their bottom, the conduction bands have minima at Γ (one valley).", "The undoped values hang on the gap, and the coefficient above all on the assumption that electrons and holes have the same relaxation time. At 600 K they hold only for a perfect crystal, since a real one's defects can outnumber so few carriers. At 600 K the coefficient can be tens of μV/K off, since the sums count no state over 18 kT from the Fermi level. At 300 K the gap is too wide for the sums to give them.", "A null Seebeck coefficient at one doping is where the Fermi level would lie over 0.5 eV beyond the gap, which wasn't calculated.", "The remaining notes are on the crystal's structure and ground state.", "The crystal lies 11 meV per atom above another structure of this formula, a measured one (COD 9013067) in space group Pnnm.", "At its size, the gap in r²SCAN is typically 20 to 40% too narrow, by our tests, and can be under half the real one."]}, "run_times": {"this_property": ["r²SCAN+SOC single point with band energies, 3 runs (12 atoms, 108 k-points): from 7 s (bands at 17 k-points) to 15 s (bands at 72 k-points) on 16 vCPUs (AMD EPYC), summing to 30 s.", "BoltzTraP2, band interpolation and Boltzmann transport (12 atoms, 16 bands, 79 irreducible k-points): 10 s on 4 vCPUs (AMD EPYC).", "BoltzTraP2, band interpolation and search for valleys (12 atoms, 16 bands, 79 irreducible k-points): 4 s on 4 vCPUs (AMD EPYC).", "Together these used 8.9 vCPU-minutes."]}}